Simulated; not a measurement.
{"series": "Core levels after a step on amorphous InGaZnO₄ with 6.9 OH per nm²: first MF₆ binds at O–H and loses F as HF; and in this step the grafted group loses F as HF to another O–H", "what_changes": "the central atom M", "about": "These values are gathered from the members' own records, and the series may have further members that aren't given here. A pair of members is compared in the methods that have both. The methods disagree on it if two put it in opposite orders, each by more than any stated margin, and it's otherwise too close to tell if one is within that margin. Signs are counted likewise. A percentage is null where the mean size is within the margin. Agreement between methods doesn't show that they're right.", "quantities": [{"quantity": "F 1s binding energy from the clean face's vacuum level, in eV", "methods_and_checks": ["Plane-wave PAW DFT in VASP 6.6.1, as the difference of total energies with and without a core hole, corrected on a surface for the hole's periodic images. Each functional takes the same structure, which r²SCAN+rVV10 in our DFT code relaxed, mostly from a learned potential's proposal. Each element's binding energies are tied to one measured line, so the functionals' agreement on their size shows little, and it's their changes between members that test them. The runs have a frozen core, and on our test molecules r²SCAN's 2p shifts of Al, Si, P and S were on average 6 to 7% larger than all-electron PySCF's, by up to 0.6 eV, and some metals' were off by as large a share or more. A small shift whose initial- and final-state parts nearly cancel can be off by a larger one. A member with unlike atoms of an element gives the sort that its note names. Unless the quantity names an element, that atom can be of another element from one member to the next, as the one that binds comes first. Outside metals each face has its own zero, its vacuum level, so a change of binding energy between faces includes that of their potentials, and spectra wouldn't show it as it stands. Members can differ in their site and coverage, and their own records have the known errors."], "members": [{"member": "Mo", "note": "1s of F in F4Mo, bonded to Mo, and to Ga of the surface; its own record has a doubt; its sort is unchecked against measurements", "r²SCAN": 690.34, "HSE06": 690.41, "PBEsol": 690.24}, {"member": "W", "note": "1s of F in F4W, bonded to W; the mean of 3 at 689.93 and 1 at 690.57 in r²SCAN; its own record has a doubt; its sort is unchecked against measurements. At least one line's energy was slow to settle, probably as electrons drifted into a level that the hole pulls down, so every functional's value may include some or all of that transfer.", "r²SCAN": 690.09, "HSE06": 690.17, "PBEsol": 690.01}], "agreement": {"margin": 0.1, "all methods": {"on_each_member's_sign": {"agree": 2, "disagree": 0}, "on_each_pair's_order": {"agree": 1, "disagree": 0}}, "HSE06 against r²SCAN": {"on_each_member's_sign": {"agree": 2, "disagree": 0}, "on_each_pair's_order": {"agree": 1, "disagree": 0}, "mean_difference": 0.075, "mean_absolute_difference_as_percent_of_the_mean_size": 0.0, "mean_absolute_difference_in_changes_between_members_as_percent_of_their_mean_size": 4.0}, "PBEsol against r²SCAN": {"on_each_member's_sign": {"agree": 2, "disagree": 0}, "on_each_pair's_order": {"agree": 1, "disagree": 0}, "mean_difference": -0.09, "mean_absolute_difference_as_percent_of_the_mean_size": 0.0, "mean_absolute_difference_in_changes_between_members_as_percent_of_their_mean_size": 8.0}}}, {"quantity": "shift from the substrate's own line, of a surface atom that the species has changed, in eV", "methods_and_checks": ["Plane-wave PAW DFT in VASP 6.6.1, as the difference of total energies with and without a core hole, corrected on a surface for the hole's periodic images. Each functional takes the same structure, which r²SCAN+rVV10 in our DFT code relaxed, mostly from a learned potential's proposal. Each element's binding energies are tied to one measured line, so the functionals' agreement on their size shows little, and it's their changes between members that test them. The runs have a frozen core, and on our test molecules r²SCAN's 2p shifts of Al, Si, P and S were on average 6 to 7% larger than all-electron PySCF's, by up to 0.6 eV, and some metals' were off by as large a share or more. A small shift whose initial- and final-state parts nearly cancel can be off by a larger one. A member with unlike atoms of an element gives the sort that its note names. Unless the quantity names an element, that atom can be of another element from one member to the next, as the one that binds comes first. Outside metals each face has its own zero, its vacuum level, so a change of binding energy between faces includes that of their potentials, and spectra wouldn't show it as it stands. Members can differ in their site and coverage, and their own records have the known errors."], "members": [{"member": "Mo", "note": "1s of surface O bonded to Ga, and to Mo of the species; its own record has a doubt; its sort is unchecked against measurements. Its energy was slow to settle, probably as electrons drifted into a level that the hole pulls down, so every functional's value may include some or all of that transfer. Its values, but for PBEsol's, are from a second start, which stops sooner, with less transfer of electrons, and where a transfer is real the first may be the better.", "r²SCAN": 1.82, "HSE06": 2.03, "PBEsol": 1.66}, {"member": "W", "note": "1s of surface O bonded to Ga, and to W of the species; its sort is unchecked against measurements", "r²SCAN": 2.09, "HSE06": 2.24, "PBEsol": 1.95}], "agreement": {"margin": 0.1, "all methods": {"on_each_member's_sign": {"agree": 2, "disagree": 0}, "on_each_pair's_order": {"agree": 1, "disagree": 0}}, "HSE06 against r²SCAN": {"on_each_member's_sign": {"agree": 2, "disagree": 0}, "on_each_pair's_order": {"agree": 1, "disagree": 0}, "mean_difference": 0.18, "mean_absolute_difference_as_percent_of_the_mean_size": 9.2, "mean_absolute_difference_in_changes_between_members_as_percent_of_their_mean_size": 22.2}, "PBEsol against r²SCAN": {"on_each_member's_sign": {"agree": 2, "disagree": 0}, "on_each_pair's_order": {"agree": 1, "disagree": 0}, "mean_difference": -0.15, "mean_absolute_difference_as_percent_of_the_mean_size": 7.7, "mean_absolute_difference_in_changes_between_members_as_percent_of_their_mean_size": 7.4}}}]}